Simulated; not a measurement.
{"subject": "GaSb with Cd on 6.25% of the Ga sites (1.1×10²¹ cm⁻³)", "series": ["Dopants on 6.25% of the Ga sites of GaSb (1.1×10²¹ cm⁻³)", "Cd on Ga in GaSb"], "host": {"name": "GaSb", "space_group": "F-43m", "conventional_vectors_ang": {"a": [0.0, 0.0, -6.105], "b": [0.0, 6.105, 0.0], "c": [6.105, 0.0, 0.0]}, "about": "Its lattice was relaxed beforehand in our DFT code, with r²SCAN+rVV10.", "conduction_edge_at": "Γ", "valence_edge_at": "Γ"}, "cell": {"about": "One neutral dopant in a periodic cell with the undoped lattice, so the dopants form an ordered array, all of them substitutional, with no pairs, clusters or compensating defects. It doesn't show whether so much can be dissolved, or how much of it would be active in a real sample. In particular, one neutral dopant can't form a negative DX centre by taking another's electron.", "formula": "Ga15Sb16Cd", "nearest_dopants_apart_ang": 10.6, "vectors_ang": [[-6.105, 6.105, 6.105], [6.105, -6.105, 6.105], [6.105, 6.105, -6.105]]}, "structure": {"method": "r²SCAN in VASP 6.6.1 (our patched build), on a k-mesh of 3×3×3, through Γ, with our own optimiser. PBEsol first relaxed 6 starts with no symmetry in a cell of 64 atoms: the dopant on its site, with its neighbours moved out or in, with a bond broken in either of two ways, and shaken. r²SCAN then relaxed the lowest few there, each with the symmetry that it nearly had, and the best once more with no symmetry and a bond stretched. The lowest, and up to three others that might be lower at this concentration, were then relaxed in this cell. A form with less symmetry is taken only if it's lower by about 0.03 eV. In r²SCAN, a dopant whose valence differs from the replaced atom's began with a moment, and unless one is given lost it, or was lower without it. A hybrid's own relaxation, which wasn't run, might trap a carrier that this leaves free.", "site": "Ga site, beside 4 Sb", "point_group": "-43m", "keeps_the_site's_symmetry": true, "dopant's_move_ang": 0.0, "bonds_ang": ["Sb 2.735", "Sb 2.735", "Sb 2.735", "Sb 2.735"], "the_replaced_atom's_bonds_ang": ["Sb 2.643", "Sb 2.643", "Sb 2.643", "Sb 2.643"], "atoms_near_the_dopant_ang": ["Cd 0.000 0.000 0.000", "Sb 1.579 -1.579 -1.579", "Sb -1.579 -1.579 1.579", "Sb -1.579 1.579 -1.579", "Sb 1.579 1.579 1.579"]}, "lattice_strain": {"method": "r²SCAN in VASP 6.6.1 (our patched build): the doped cell's stress, less the undoped cell's and corrected for the plane waves' cutoff and the forces left on its atoms, over the host's stiffness. This is the strain that would free the cell, to first order, averaged over the dopant's orientations. It includes the free carriers' own effect. The bands below are at the undoped lattice, and the gap's further change is the undoped host's under this strain, in r²SCAN.", "known_error": "Against measured lattices, for 17 dopants in Si, Ge, diamond, GaAs, GaSb and two oxides, the median error in the strain over the dopants' density was 0.25 Å³, or 9%, with every sign right, which passed our check. In those oxides, Nb's in SrTiO₃ was 1% too large, and Sn's in In₂O₃ 37% too small. It has no layered host.", "mean_linear_strain_percent": 0.303, "linear_strain_over_the_dopants'_density_ang3": 2.75, "gap's_further_change_eV": -0.069}, "bands": {"method": "Each method is a self-consistent run in VASP 6.6.1 (our patched build) on the structure above, with a Gaussian smearing of 0.08 eV and no spin–orbit coupling. Our own script unfolds its orbitals by projecting them on the host's Bloch states. A doped cell's band edge is where most of the weight of the host's edge state has gone, so the dopant's own states may lie in the gap beyond it. Where the dopant splits degenerate states, an edge or valley is the mean of those that fold onto one k-point of the cell. Changes are from the same cell with no dopant, and an edge's own shift is against the mean potential at the cores of the host's atoms beyond the dopant's neighbours. A share on an atom is that of the weight within all the atoms' spheres. Carriers count as free where over half of their orbital (or 35%, if that gives a whole number of them) lies on the host's few states nearest the edge, or nearly all on its nearest dozen, and the edge itself holds some. Two filled orbitals that share one such state evenly count as one. The plane waves reach 430 eV, with the PAW files Cd_GW, Ga_d_GW and Sb_GW. The undoped host's Fermi surface for that many carriers comes from fine k-meshes of its primitive cell, in the same method, at 0 K, and gives the rigid bands' values. The unfolded band's shift and slope at 4 pairs of k-points then give the values with the dopant, and those with the same carriers in a uniform background in its place. Those points lie away from the array's Bragg planes, on HSE06's surface for the nearest of 0.5, 1, 2 or 3 carriers in the cell. An ordered array also slows an orbital just by mixing in the host's states that it folds nearby, as a random alloy wouldn't. So the slope is divided by that which the same mixture of up to 14 of the nearest would have in the rigid bands. The Fermi level and the edges keep the array's repulsion between those states, except among nearly level ones, whose mean is taken. The optical mass is ne²/ε₀ωp², with ωp unscreened, so a measured plasma edge lies lower by about √ε∞. It has no enhancement by phonons. None of these functionals has the carriers' dynamical screening, which narrows a real doped crystal's gap, and only the hybrid has part of their exchange. The absorption edge is the lowest vertical transition that the carriers don't block, whether or not it's allowed, with no excitons or band tails. The band that holds no carriers is taken to shift as its edge does. The array folds host states near the valence edge onto each other, and the dopant's self-consistent potential mixes them. The scattering potential is the root-mean-square matrix element between those that first become nearly level, about 0.32 eV from the edge and 0.73 Å⁻¹ apart, times the cell's volume. Where a second band is nearly level at the same wavevector, the mean includes the element with it too, which may be zero by symmetry. In the Born approximation the rate of scattering between them goes as its square. It isn't a mobility, and says nothing of scattering between other states. It's left out where the dopant mixes them strongly with further levels.", "known_error": "The masses missed our check against measured plasma energies: for 10 pairs of host and dopant, HSE06's median error was 32%, and the meta-GGAs' 19 to 34%. In HSE06, Mo in In₂O₃ got no mass, and counts as a miss. P in Ge was within 1%, Sn in In₂O₃ about 10% too light, C in GaAs 45% too heavy, and Nb in SrTiO₃ 65% too light. Two labs' masses for Al in ZnO themselves differ by a factor of 1.8. The rise of the absorption edge, or of the Fermi level over the valence edge, missed our check: for 10 donors in oxides and GaN, HSE06's was always above the measured one, by a median of 0.24 eV, or 82%, and the meta-GGAs' by 0.23 to 0.29 eV. It had the right order in 39 of the 41 pairs of one lab's samples that differ by over 0.05 eV. The gap's narrowing by carriers missed our check: for Si in β-Ga₂O₃ and Zn in GaAs, HSE06 gave only about 12% of that inferred from measurements, and the meta-GGAs about 5%. In our tests on F in ZnO and Al in Si, a cutoff of 620 eV with finer grids moved the meta-GGAs' change of gap, Fermi level and mass by at most 1%. For Al in 54 atoms of Si, a finer k-mesh moved HSE06's by 3%, 1% and under 1%. The array's shape matters. For 147 dopants in two shapes of cell, scaled to one concentration, r²SCAN's change of gap differed by a median of 0.012 eV (28% of it), and for one in ten by over 0.04 eV, or more than its own size. Between two shapes of cell, for 120 donors and acceptors in r²SCAN, the dopant's effect on the Fermi level differed by a median of 0.006 eV (2% of its depth), and for one in ten by over 0.04 eV (9%). Its effect on the mass differed by under 4% of the mass for nine in ten. ", "HSE06, a screened hybrid": {"k_mesh": "2×2×2, shifted off Γ", "spin": "It was run without spin.", "outcome": "Each dopant gives 1 free hole to the host's valence band, or 1.1×10²¹ cm⁻³.", "undoped_gap_eV": 0.838, "gap_change_eV": -0.039, "conduction_edge": {"shift_eV": 0.109, "weight_kept_percent": 89, "on_the_dopant_percent": 0.7}, "valence_edge": {"shift_eV": 0.149, "weight_kept_percent": 96, "on_the_dopant_percent": 2.5}, "next_valleys": [{"band": "conduction", "at": "L", "from_the_edge_when_undoped_eV": 0.178, "change_eV": -0.011}, {"band": "conduction", "at": "0.81 of the way from Γ to X", "from_the_edge_when_undoped_eV": 0.527, "change_eV": -0.016}], "free_holes": {"with_the_dopant": {"fermi_level_below_the_valence_edge_eV": 0.364, "fermi_level_below_the_conduction_edge_eV": 1.162, "absorption_edge's_rise_eV": 0.618, "optical_mass_in_electron_masses": 0.347, "unscreened_plasma_energy_eV": 2.09}, "undoped_in_a_uniform_background": {"gap_change_eV": -0.028, "fermi_level_below_the_valence_edge_eV": 0.388, "absorption_edge's_rise_eV": 0.653, "optical_mass_in_electron_masses": 0.344, "unscreened_plasma_energy_eV": 2.1}, "undoped_with_rigid_bands": {"fermi_level_below_the_valence_edge_eV": 0.386, "absorption_edge's_rise_eV": 0.679, "optical_mass_in_electron_masses": 0.344, "unscreened_plasma_energy_eV": 2.1, "states_at_the_fermi_level_per_eV_cm3": 4.7e+21}}, "band_at_the_fermi_surface": {"slope_over_the_undoped_band's": 0.99, "at_each_pair_of_k_points": [0.98, 1.0, 0.99, 0.99], "with_only_the_seven_nearest_put_down_to_the_array": 0.98, "with_the_array's_own_slowing": 0.94, "weight_kept_percent": 85, "on_the_dopant_percent": 3.4, "mostly_in_its_shell": "p", "on_the_replaced_atom_when_undoped_percent": 1.5}, "scattering_potential_for_holes_eV_ang3": 100.0}, "r²SCAN, a meta-GGA": {"k_mesh": "6×6×6, shifted off Γ", "spin": "It was run without spin.", "outcome": "Each dopant gives 1 free hole to the host's valence band, or 1.1×10²¹ cm⁻³.", "gap_change_eV": -0.022, "conduction_edge": {"shift_eV": 0.126, "weight_kept_percent": 90, "on_the_dopant_percent": 0.8}, "valence_edge": {"shift_eV": 0.148, "weight_kept_percent": 95, "on_the_dopant_percent": 2.7}, "next_valleys": [{"band": "conduction", "at": "L", "from_the_edge_when_undoped_eV": 0.195, "change_eV": -0.016}, {"band": "conduction", "at": "0.81 of the way from Γ to X", "from_the_edge_when_undoped_eV": 0.559, "change_eV": -0.018}], "free_holes": {"with_the_dopant": {"fermi_level_below_the_valence_edge_eV": 0.361, "fermi_level_below_the_conduction_edge_eV": 0.844, "absorption_edge's_rise_eV": 0.644, "optical_mass_in_electron_masses": 0.349, "unscreened_plasma_energy_eV": 2.08}, "undoped_in_a_uniform_background": {"gap_change_eV": 0.001, "fermi_level_below_the_valence_edge_eV": 0.385, "absorption_edge's_rise_eV": 0.692, "optical_mass_in_electron_masses": 0.345, "unscreened_plasma_energy_eV": 2.1}, "undoped_with_rigid_bands": {"fermi_level_below_the_valence_edge_eV": 0.388, "absorption_edge's_rise_eV": 0.693, "optical_mass_in_electron_masses": 0.343, "unscreened_plasma_energy_eV": 2.1, "states_at_the_fermi_level_per_eV_cm3": 4.8e+21}, "rigid_bands'_change_with_spin_orbit_coupling": {"fermi_level's_depth_eV": 0.197, "optical_mass_percent": 30}}, "band_at_the_fermi_surface": {"slope_over_the_undoped_band's": 0.98, "at_each_pair_of_k_points": [0.97, 0.99, 0.98, 0.98], "with_only_the_seven_nearest_put_down_to_the_array": 0.97, "with_the_array's_own_slowing": 0.92, "weight_kept_percent": 84, "on_the_dopant_percent": 3.7, "mostly_in_its_shell": "p", "on_the_replaced_atom_when_undoped_percent": 1.5}, "scattering_potential_for_holes_eV_ang3": 100.0}, "TASK, a meta-GGA made for band gaps": {"k_mesh": "6×6×6, shifted off Γ", "spin": "It was run without spin.", "outcome": "Each dopant gives 1 free hole to the host's valence band, or 1.1×10²¹ cm⁻³.", "gap_change_eV": -0.027, "conduction_edge": {"shift_eV": 0.14, "weight_kept_percent": 91, "on_the_dopant_percent": 0.8}, "valence_edge": {"shift_eV": 0.167, "weight_kept_percent": 95, "on_the_dopant_percent": 2.8}, "next_valleys": [{"band": "conduction", "at": "L", "from_the_edge_when_undoped_eV": 0.225, "change_eV": -0.022}, {"band": "conduction", "at": "0.81 of the way from Γ to X", "from_the_edge_when_undoped_eV": 0.683, "change_eV": -0.032}], "free_holes": {"with_the_dopant": {"fermi_level_below_the_valence_edge_eV": 0.383, "fermi_level_below_the_conduction_edge_eV": 1.246, "absorption_edge's_rise_eV": 0.654, "optical_mass_in_electron_masses": 0.337, "unscreened_plasma_energy_eV": 2.12}, "undoped_in_a_uniform_background": {"gap_change_eV": 0.002, "fermi_level_below_the_valence_edge_eV": 0.412, "absorption_edge's_rise_eV": 0.711, "optical_mass_in_electron_masses": 0.332, "unscreened_plasma_energy_eV": 2.14}, "undoped_with_rigid_bands": {"fermi_level_below_the_valence_edge_eV": 0.415, "absorption_edge's_rise_eV": 0.712, "optical_mass_in_electron_masses": 0.33, "unscreened_plasma_energy_eV": 2.14, "states_at_the_fermi_level_per_eV_cm3": 4.5e+21}}, "band_at_the_fermi_surface": {"slope_over_the_undoped_band's": 0.98, "at_each_pair_of_k_points": [0.97, 0.98, 0.98, 0.98], "with_only_the_seven_nearest_put_down_to_the_array": 0.97, "with_the_array's_own_slowing": 0.92, "weight_kept_percent": 83, "on_the_dopant_percent": 3.9, "mostly_in_its_shell": "p", "on_the_replaced_atom_when_undoped_percent": 1.5}, "scattering_potential_for_holes_eV_ang3": 110.0}, "LAK, a meta-GGA made for gaps and bonding": {"k_mesh": "6×6×6, shifted off Γ", "spin": "It was run without spin.", "outcome": "Each dopant gives 1 free hole to the host's valence band, or 1.1×10²¹ cm⁻³.", "gap_change_eV": -0.048, "conduction_edge": {"shift_eV": 0.117, "weight_kept_percent": 89, "on_the_dopant_percent": 0.7}, "valence_edge": {"shift_eV": 0.165, "weight_kept_percent": 95, "on_the_dopant_percent": 3.0}, "next_valleys": [{"band": "conduction", "at": "L", "from_the_edge_when_undoped_eV": 0.132, "change_eV": -0.009}, {"band": "conduction", "at": "0.81 of the way from Γ to X", "from_the_edge_when_undoped_eV": 0.467, "change_eV": -0.008}], "free_holes": {"with_the_dopant": {"fermi_level_below_the_valence_edge_eV": 0.359, "fermi_level_below_the_conduction_edge_eV": 1.065, "absorption_edge's_rise_eV": 0.603, "optical_mass_in_electron_masses": 0.356, "unscreened_plasma_energy_eV": 2.06}, "undoped_in_a_uniform_background": {"gap_change_eV": -0.01, "fermi_level_below_the_valence_edge_eV": 0.387, "absorption_edge's_rise_eV": 0.668, "optical_mass_in_electron_masses": 0.351, "unscreened_plasma_energy_eV": 2.08}, "undoped_with_rigid_bands": {"fermi_level_below_the_valence_edge_eV": 0.388, "absorption_edge's_rise_eV": 0.68, "optical_mass_in_electron_masses": 0.349, "unscreened_plasma_energy_eV": 2.08, "states_at_the_fermi_level_per_eV_cm3": 4.7e+21}}, "band_at_the_fermi_surface": {"slope_over_the_undoped_band's": 0.98, "at_each_pair_of_k_points": [0.97, 0.99, 0.98, 0.98], "with_only_the_seven_nearest_put_down_to_the_array": 0.97, "with_the_array's_own_slowing": 0.91, "weight_kept_percent": 82, "on_the_dopant_percent": 4.1, "mostly_in_its_shell": "p", "on_the_replaced_atom_when_undoped_percent": 1.5}, "scattering_potential_for_holes_eV_ang3": 110.0}}, "run_times": ["PBEsol relaxation of a doped cell in VASP, 6 runs (64 atoms): 141 to 234 s each on 16 vCPUs (AMD EPYC).", "r²SCAN relaxation of a doped cell in VASP, 2 runs (64 atoms): 1,205 to 5,845 s each on 32 vCPUs (AMD EPYC, Intel Xeon).", "r²SCAN relaxation of a doped cell in VASP (32 atoms): 660 s on 16 vCPUs (Intel Xeon).", "r²SCAN bands of the doped cell in VASP (32 atoms): 545 s on 32 vCPUs (Intel Xeon).", "r²SCAN stress of the doped cell in VASP (32 atoms): 872 s on 16 vCPUs (Intel Xeon).", "r²SCAN stress of the undoped cell in VASP (32 atoms): 718 s on 16 vCPUs (AMD EPYC).", "r²SCAN bands of the undoped cell in VASP (32 atoms): 715 s on 32 vCPUs (Intel Xeon).", "r²SCAN bands of the undoped cell with carriers in a uniform background in VASP (32 atoms): 478 s on 32 vCPUs (AMD EPYC).", "TASK bands of the doped cell in VASP (32 atoms): 838 s on 32 vCPUs (AMD EPYC).", "TASK bands of the undoped cell in VASP (32 atoms): 531 s on 32 vCPUs (Intel Xeon).", "TASK bands of the undoped cell with carriers in a uniform background in VASP (32 atoms): 555 s on 32 vCPUs (AMD EPYC).", "LAK bands of the doped cell in VASP (32 atoms): 465 s on 32 vCPUs (Intel Xeon).", "LAK bands of the undoped cell in VASP (32 atoms): 472 s on 32 vCPUs (Intel Xeon).", "LAK bands of the undoped cell with carriers in a uniform background in VASP (32 atoms): 356 s on 32 vCPUs (AMD EPYC).", "HSE06 bands of the doped cell in VASP (32 atoms): 2,048 s on 32 vCPUs (AMD EPYC).", "HSE06 bands of the undoped cell in VASP (32 atoms): 2,316 s on 32 vCPUs (Intel Xeon).", "HSE06 bands of the undoped cell with carriers in a uniform background in VASP (32 atoms): 2,280 s on 32 vCPUs (Intel Xeon)."]}